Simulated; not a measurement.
{"property": "formation energy and charge levels of a defect in a 2D semiconductor or insulator", "host": "monolayer InSe (GaSe type)", "formula": "InSe", "defect": "Cu on a site of In beside an adatom of H", "symbol": "Cu_In–H_ad", "series": ["Atoms on a site of In, beside an adatom of H, in monolayer InSe, with what is put in changing", "Monolayers with Cu on the site of a cation beside H as an adatom, with the host changing"], "method": "Plane-wave PAW DFT in our DFT code, on a free-standing monolayer that repeats only in its plane, with no symmetry and no vibrations. r²SCAN+rVV10 made 105 rough relaxations in a cell of 36 sites at one k-point, from different sites, remade bonds, random moves and net spins, and from the lowest neutral shapes among 120 relaxations in a learned potential. The search had no starts from the learned potential PET-MAD. In 3,051 other cases its starts gave a neutral form over 0.1 eV (4% of a typical gap) below the other first starts' in 1.0%, and such a form of another defect in 2.4%. That test covered only neutral states. r²SCAN+rVV10 relaxed the lowest few at each charge in the main cell of 144 sites at Γ, and HSE06, which has no dispersion here, relaxed the lowest few of those, and each charge's shape at the next. r²SCAN+rVV10 also tried HSE06's lowest. rev-vdW-DF2 relaxed only r²SCAN+rVV10's lowest, or failing that HSE06's. Each of these three functionals has its own lattice, which is held. Forces were brought under 0.025 eV/Å. The charges from −2 to +2 were tried. The screened hybrid is a single point on HSE06's structure. It is r²SCAN with a share of exact exchange that follows the sheet's calculated screening, from 14% at short range to 100% at long range. Spin–orbit coupling is only in the values that name it, which are single points with any moment along the normal. Each listed charge's lowest state in the main cell was tested by our DFT code's search for lower electronic states. A charged cell is corrected to a lone defect by our own form of the dielectric-slab correction (after Komsa and others, Phys. Rev. X 4, 031044), with r²SCAN+rVV10's static polarisabilities and the far atoms' potentials. The large cell has 256 sites.", "lab_check_and_known_error": "This kind missed its lab check for levels, sites and ionisation energies, and passed it for the type of doping. The levels were measured by tunnelling in Mo and W dichalcogenides on substrates, while these sheets are free, and are themselves uncertain by 0.1 to 0.35 eV. With spin–orbit shifts added, HSE06's one-electron levels missed 21 measured depths by 0.30 eV on average (14% of the gap, against a mark of 10%), mostly by being shallower, and ordered 87% of clearly different pairs rightly. Its charge transition levels missed 12 by 0.29 eV (15%), the screened hybrid's by 0.27 (14%), and both ordered only 55% rightly. HSE06 had the measured type of doping in 24 of 26 cases, and the site, shape or spin in 10 of 14, some of them measured on thicker crystals, and two hosts' ionisation energies missed by 3% on average. Before doubtful measurements were set aside those were 25 of 29, 10 of 15 and, for three hosts, 6%. No formation energy was checked against a measurement. In r²SCAN+rVV10, and mostly in Mo and W dichalcogenides, a cell about twice as large moved formation energies and levels by 0.02 eV on average (under 1% of the mean energy or gap), though a shallow carrier's can move by 0.2. In that functional VASP repeated 49 formation energies to 0.02 eV on average (0.7% of their mean size), and 99 levels to under 0.01 eV (0.3% of the gap). In 59 cases from across this kind, a search with three times the starts found an HSE06 state that was over 0.1 eV lower (4% of a typical gap) at 10 of 195 charges, by up to 0.85 eV, though at none in a Mo or W dichalcogenide.", "definitions": "A defect counts as named while its guests stay near their sites and no other atom leaves its own by most of a bond. Other defects of the same atoms, such as swaps, weren't searched in full. Charge transition levels are thermodynamic, between the lowest shapes and spins found at each charge, and include the weakly screened energy of charging a sheet in vacuum. Of the band gaps, only the screened hybrid's and G₀W₀'s have that energy too, so a level just beyond another method's edge (a negative depth) can be inside a free sheet's gap. The screened hybrid's depths can be a few tenths of an eV too large, as its gap is mostly wider than G₀W₀'s and lacks spin–orbit coupling. A substrate or a dielectric would narrow the gap, and make donors and acceptors shallower. A carrier spreads over the cell if its mean weight on the outer half of the atoms is over 60% of that on all. A charge that is only such a carrier isn't counted, and a method that doesn't hold a charge has no value for its levels. A defect that is positive at mid-gap acts as a donor, and one that is negative as an acceptor, while a neutral one may still be a deep trap. There two charges are given where a level lies within 0.1 eV, and a neutral defect's spread carrier counts as given up. The screening length is 2π times the in-plane polarisability. One-electron levels are Kohn–Sham eigenvalues above that method's valence band, aligned by the far atoms with no charge correction. They're among the ten bands on either side of the last filled one, less those that spread over the cell. Without spin or spin–orbit coupling each holds two electrons. HSE06's solid reservoirs have r²SCAN+rVV10's cells, which are scaled to its own minimum unless they hold layers, chains or molecules. In a limit that is rich in one of the host's elements, the monolayer sets the other's, and no further compound is considered. A method in which the monolayer is unstable against its elements has no such limits. Heights count from the bent sheet, and nearest atoms are in Å from the defect's middle, with z along the normal. Moments are Hirshfeld's. A small v is a vacancy.", "notes": ["In r²SCAN+rVV10 neutral Cu_In–H_ad is metastable, since the same atoms are lower as another defect, which is described at the end. No barrier between them was calculated, and no other neutral value is of that form.", "Cu_In–H_ad(+1) is counted, in r²SCAN+rVV10 and the runs that start from it, with another shape. There: One Cu lies 0.24 Å outwards and 0.19 Å sideways from a site of In, with 3 Se at 2.28 (×2) and 2.49 Å and 1 In at 2.63 Å. One H lies 0.88 Å beyond the sheet's outer plane of atoms, in line with a site of Se along the normal, with 1 Se at 1.47 Å. The Cu and the H are 3.19 Å apart.", "At the charge +2, r²SCAN+rVV10 didn't hold a further hole at the defect.", "In r²SCAN+rVV10 the level to the charge -2 lies well inside the conduction band, and isn't listed."], "host_values": {"lattice_constants_Å": {"HSE06": [4.039], "r²SCAN+rVV10": [4.007], "rev-vdW-DF2": [4.049]}, "bonds_in_HSE06_Å": {"In–Se": [2.65], "In–In": [2.8]}, "band_gap_eV": {"HSE06": 2.27, "screened hybrid": 3.18, "r²SCAN+rVV10": 2.07, "rev-vdW-DF2": 1.46, "r²SCAN+rVV10 with spin–orbit coupling": 2.05, "G₀W₀ from r²SCAN, on HSE06's structure": 3.02}, "valence_band_from_the_vacuum_eV": {"HSE06": -6.43, "screened hybrid": -6.95, "r²SCAN+rVV10": -6.27, "rev-vdW-DF2": -6.16, "r²SCAN+rVV10 with spin–orbit coupling": -6.24}, "static_screening_length_in_r²SCAN+rVV10_Å": 40.1, "carriers_trapped_by_the_perfect_sheet": {"about": "In the same cells and methods, the sheet with no defect was searched for a pair of holes or of electrons that traps itself, from joined atoms and broken bonds, and in HSE06 for a single carrier, from a few distortions. A positive depth means that they are lower trapped than in the band, and a negative one that the state is metastable. No barrier to trapping was calculated, and none of this was checked against a measurement.", "states": [{"carriers": "a hole", "structure_in_HSE06": "No bond is made or broken. The largest moment is 0.09 μB, on Se.", "transition": "(+1/0)", "above_the_valence_band_eV": {"HSE06": -0.24, "screened hybrid": 0.2}}, {"carriers": "two holes", "structure_in_HSE06": "One In lies 1.09 Å outwards from a site of In, with 3 Se at 2.52 Å. One In lies 1.09 Å outwards from a site of In, with 3 Se at 2.52 Å. Those two sites are 2.80 Å apart, one above the other.", "transition": "(+2/0)", "above_the_valence_band_eV": {"HSE06": -0.41, "screened hybrid": -0.05, "r²SCAN+rVV10": -0.74}}]}, "formation_energy_eV_per_formula_unit": {"HSE06": -1.29, "r²SCAN+rVV10": -1.2, "rev-vdW-DF2": -0.89}}, "formation_energy_when_neutral_eV": {"caution": "Some of these results are doubtful; see the notes after them.", "from fcc Cu, H₂ gas and solid In (I4/mmm)": {"HSE06": 1.95, "r²SCAN+rVV10": 2.21, "rev-vdW-DF2": 1.9, "r²SCAN+rVV10 in the large cell": 2.21}, "on the two limits": "They are lower bounds, since a guest's own compounds with the host's elements may form first, which can raise them by several eV.", "In-rich, with Cu from fcc Cu and H from H₂ gas": {"HSE06": 1.95, "r²SCAN+rVV10": 2.21, "rev-vdW-DF2": 1.9}, "Se-rich, with Cu from fcc Cu and H from H₂ gas": {"HSE06": 0.66, "r²SCAN+rVV10": 1.01, "rev-vdW-DF2": 1.02}, "notes_on_the_results": {"caution": ["At the charge 0 the same atoms were 0.1 eV lower as another defect, in r²SCAN+rVV10, which isn't counted."]}}, "energy_to_part_it_into_its_two_neutral_defects_eV": {"HSE06": 1.25, "r²SCAN+rVV10": 1.39, "rev-vdW-DF2": 1.2}, "charge_with_the_Fermi_level_at_mid_gap": {"HSE06": "0", "screened hybrid": "0", "r²SCAN+rVV10": "0", "rev-vdW-DF2": "0"}, "charges_stable_within_the_gap": {"HSE06": [1, 0, -1], "screened hybrid": [1, 0, -1]}, "charge_transition_levels": [{"transition": "(+1/0)", "caution": "Some of these results are doubtful; see the notes after them.", "from_the_vacuum_eV": {"HSE06": -5.84, "screened hybrid": -6.06, "r²SCAN+rVV10": -5.89, "rev-vdW-DF2": -5.88, "r²SCAN+rVV10 with spin–orbit coupling": -5.88, "r²SCAN+rVV10 in the large cell": -5.89}, "above_the_valence_band_eV": {"HSE06": 0.59, "screened hybrid": 0.89, "r²SCAN+rVV10": 0.38, "rev-vdW-DF2": 0.27, "r²SCAN+rVV10 with spin–orbit coupling": 0.36, "r²SCAN+rVV10 in the large cell": 0.38}, "below_the_conduction_band_eV": {"HSE06": 1.68, "screened hybrid": 2.29, "r²SCAN+rVV10": 1.69, "rev-vdW-DF2": 1.19, "r²SCAN+rVV10 with spin–orbit coupling": 1.69, "r²SCAN+rVV10 in the large cell": 1.69}, "notes_on_the_results": {"caution": ["At the charge +1, r²SCAN+rVV10 has another shape or spin than HSE06, and rev-vdW-DF2 starts from that. At the charge 0 the same atoms were 0.1 eV lower as another defect, in r²SCAN+rVV10, which isn't counted."]}}, {"transition": "(0/-1)", "caution": "Some of these results are doubtful; see the notes after them.", "from_the_vacuum_eV": {"HSE06": -4.99, "screened hybrid": -5.01, "r²SCAN+rVV10": -4.96, "rev-vdW-DF2": -5.05, "r²SCAN+rVV10 with spin–orbit coupling": -4.95, "r²SCAN+rVV10 in the large cell": -4.95}, "above_the_valence_band_eV": {"HSE06": 1.44, "screened hybrid": 1.94, "r²SCAN+rVV10": 1.31, "rev-vdW-DF2": 1.11, "r²SCAN+rVV10 with spin–orbit coupling": 1.29, "r²SCAN+rVV10 in the large cell": 1.32}, "below_the_conduction_band_eV": {"HSE06": 0.83, "screened hybrid": 1.24, "r²SCAN+rVV10": 0.76, "rev-vdW-DF2": 0.35, "r²SCAN+rVV10 with spin–orbit coupling": 0.76, "r²SCAN+rVV10 in the large cell": 0.75}, "notes_on_the_results": {"caution": ["At the charge 0 the same atoms were 0.1 eV lower as another defect, in r²SCAN+rVV10, which isn't counted. At the charge -1 the same atoms were 0.6 eV lower as another defect, in r²SCAN+rVV10's rough search, which isn't counted."]}}], "agreement_of_the_methods": "HSE06, r²SCAN+rVV10 and rev-vdW-DF2 agree on the sign of the formation energy from the elements, and span 0.31 eV, or 14% of the largest. HSE06, screened hybrid, r²SCAN+rVV10 and rev-vdW-DF2 agree on its charge at mid-gap. From the vacuum, the 4 functionals' (+1/0) levels span 0.22 eV, or 10% of HSE06's gap. From the vacuum, the 4 functionals' (0/-1) levels span 0.09 eV, or 4% of HSE06's gap.", "states": [{"charge": 1, "method": "HSE06", "net_spin_μB": 0, "structure": "One Se lies 1.32 Å inwards and 0.57 Å sideways from a site of Se, with 1 Cu at 2.43 Å and 3 In at 2.64 and 2.79 (×2) Å. One Cu lies 0.77 Å outwards and 0.44 Å sideways from a site of In, with 3 Se at 2.33 (×2) and 2.43 Å. From it, that site's other neighbours are 1 In at 3.54 Å. One H lies 0.69 Å beyond the sheet's outer plane of atoms, with 1 Se at 1.47 Å. The two sites are 2.64 Å apart. The sheet bends by 0.4 Å across the cell. The Cu and the H are 5.77 Å apart.", "Bader_charges_e": ["Se -0.80", "Cu +0.34", "H -0.02"], "one_electron_levels_in_the_gap_eV": {"HSE06": [], "r²SCAN+rVV10 with spin–orbit coupling": ["0.80 (×2): empty"]}, "charge_correction_eV": 0.69, "nearest_atoms": ["Se 1.16 -0.18 1.31", "Cu -0.74 0.93 2.34", "H -2.06 -0.25 -3.15", "Se -2.23 -0.47 -1.70", "Se -0.36 3.15 2.92", "Se -2.49 -0.55 2.78", "In 0.23 0.56 -1.05", "In 3.74 0.83 1.04", "In 1.55 -2.93 1.03", "In -2.36 -3.21 -1.21", "In -4.70 0.86 -1.01", "Se -0.32 2.83 -2.16", "In -2.41 4.20 1.73", "In -4.52 0.70 1.77", "Se 1.75 -0.55 -2.82", "Se 3.57 -3.86 2.44", "Se 5.54 -0.48 2.46", "Se -0.28 -3.97 2.62", "Se 3.69 2.92 2.62", "Se -4.36 2.99 -2.48", "In 1.62 4.19 1.56", "In -2.43 -2.86 1.57"], "next_states_found": [{"higher_by_eV": {"HSE06": 0.08}, "net_spin_μB": 0, "structure": "One Cu lies 0.24 Å outwards and 0.19 Å sideways from a site of In, with 3 Se at 2.30 (×2) and 2.53 Å and 1 In at 2.79 Å. One H lies 0.89 Å beyond the sheet's outer plane of atoms, in line with a site of Se along the normal, with 1 Se at 1.47 Å. The Cu and the H are 3.19 Å apart."}]}, {"charge": 0, "method": "HSE06", "net_spin_μB": 1, "structure": "One Cu lies 0.23 Å outwards and 0.29 Å sideways from a site of In, with 3 Se at 2.36 (×2) and 2.59 Å and 1 In at 2.69 Å. One H lies 0.98 Å beyond the sheet's outer plane of atoms, in line with a site of Se along the normal, with 1 Se at 1.47 Å. The Cu and the H are 3.42 Å apart.", "largest_moments_μB": ["In 0.26", "Cu 0.20", "Se 0.10", "Se 0.10", "Se 0.09", "Se 0.09", "Se 0.09"], "Bader_charges_e": ["Cu +0.26", "H -0.04"], "one_electron_levels_in_the_gap_eV": {"HSE06": ["0.04: up, filled, 65% on Se, 34% on In", "0.51: up, filled, 56% on Se, 29% on In, 14% on Cu", "0.07: down, filled, 65% on Se, 34% on In", "1.47: down, empty, 47% on Se, 31% on In, 21% on Cu"], "r²SCAN+rVV10 with spin–orbit coupling": ["0.04 (×2): filled", "0.07: filled", "0.56: filled", "1.04: empty"]}, "nearest_atoms": ["Cu 1.21 0.70 1.65", "H -1.21 -0.70 3.62", "Se -0.98 -0.57 2.18", "Se 0.94 2.87 2.53", "Se 2.96 -0.62 2.53", "In 1.06 0.61 -1.03", "In -1.05 -3.16 1.35", "In -3.27 0.67 1.35", "In 5.01 0.56 1.42", "In 2.99 4.06 1.42", "Se -3.10 -4.13 2.69", "Se -5.12 -0.62 2.69", "In -1.07 4.07 1.40", "In 2.99 -2.96 1.40"], "next_states_found": [{"higher_by_eV": {"HSE06": 0.28}, "net_spin_μB": 1, "structure": "One Cu lies 0.28 Å outwards and 0.07 Å sideways from a site of In, with 3 Se at 2.40 (×2) and 2.43 Å and 1 In at 2.62 Å. One H lies 0.91 Å beyond the sheet's outer plane of atoms, in line with a site of Se along the normal, with 1 Se at 1.47 Å. The Cu and the H are 5.69 Å apart."}]}, {"charge": -1, "method": "HSE06", "net_spin_μB": 0, "structure": "One Cu lies 0.17 Å outwards and 0.34 Å sideways from a site of In, with 3 Se at 2.43 (×2) and 2.64 Å and 1 In at 2.58 Å. One H lies 1.04 Å beyond the sheet's outer plane of atoms, leaning from its nearest atom, with 1 Se at 1.48 Å. The Cu and the H are 3.70 Å apart.", "Bader_charges_e": ["Cu +0.21", "H -0.06"], "one_electron_levels_in_the_gap_eV": {"HSE06": ["0.11 (×2): filled, 60% on Se, 25% on In, 15% on Cu", "0.17: filled, 63% on Se, 30% on In, 7% on Cu", "0.79: filled, 51% on Se, 28% on In, 21% on Cu"], "r²SCAN+rVV10 with spin–orbit coupling": ["0.11 (×2): filled", "0.17 (×2): filled", "0.32 (×2): filled", "0.56 (×2): filled", "0.91 (×2): filled"]}, "charge_correction_eV": 0.66, "nearest_atoms": ["Cu 1.33 0.77 1.59", "H -1.33 -0.77 3.65", "Se -0.87 -0.50 2.28", "In 1.06 0.61 -0.97", "Se 1.06 2.91 2.72", "Se 3.05 -0.54 2.72", "In -0.97 -3.02 1.28", "In -3.10 0.67 1.28", "In 3.00 4.05 1.44", "In 5.01 0.58 1.44", "Se -3.00 -4.05 2.63", "Se -5.01 -0.57 2.63", "In -0.87 4.03 1.42", "In 3.05 -2.77 1.42"]}], "lowest_neutral_shapes_of_the_search": [{"method": "r²SCAN+rVV10, roughly, in the small cell", "above_the_lowest_eV": 0.0, "net_spin_μB": 1, "structure": "One Cu lies 0.21 Å outwards and 0.26 Å sideways from a site of In, with 3 Se at 2.34 (×2) and 2.48 Å and 1 In at 2.60 Å. One H lies 0.95 Å beyond the sheet's outer plane of atoms, in line with a site of Se along the normal, with 1 Se at 1.47 Å. The Cu and the H are 3.33 Å apart."}, {"method": "r²SCAN+rVV10, roughly, in the small cell", "above_the_lowest_eV": 0.29, "net_spin_μB": 1, "structure": "One Cu lies 0.24 Å outwards and 0.12 Å sideways from a site of In, with 3 Se at 2.37 Å and 1 In at 2.55 Å. One H lies 0.91 Å beyond the sheet's outer plane of atoms, in line with a site of Se along the normal, with 1 Se at 1.47 Å. The Cu and the H are 5.63 Å apart."}, {"method": "r²SCAN+rVV10, roughly, in the small cell", "above_the_lowest_eV": 0.46, "net_spin_μB": 1, "structure": "One Cu lies 0.44 Å outwards from a site of In, with 3 Se at 2.35 (×2) and 2.37 Å and 1 In at 2.51 Å. One H lies 0.11 Å beyond the sheet's outer plane of atoms, leaning from its nearest atom, with 1 Se at 1.48 Å. Of the host's atoms, these have drawn apart: In–Se from 2.64 to 3.86 Å. The Cu and the H are 4.78 Å apart."}], "the_same_neutral_atoms_as_another_defect": {"lower_by_eV": {"HSE06": -0.04, "r²SCAN+rVV10": 0.1}, "method": "HSE06", "net_spin_μB": 1, "structure": "One Cu lies 0.26 Å outwards from a site of In, with 1 H at 1.63 Å, 3 Se at 2.42 Å and 1 In at 3.27 Å. One H lies 1.23 Å inwards and 0.66 Å sideways from a site of In, with 1 Cu at 1.63 Å and 1 In at 1.85 Å. The Cu and the H are 1.63 Å apart."}, "run_times": ["r²SCAN+rVV10 single point in our DFT code (36 atoms): 12 s on 4 vCPUs (AMD EPYC).", "r²SCAN+rVV10 rough relaxations of the search, up to eight in turn, in our DFT code, 16 runs (37 atoms): 93 to 2,958 s each on 4 vCPUs (AMD EPYC 9755).", "relaxations with a learned potential, and not DFT (37 atoms): 3 s on one shared H100.", "r²SCAN+rVV10 single point in our DFT code, 4 runs (144 to 145 atoms): 93 to 196 s each on 16 vCPUs (AMD EPYC, AMD EPYC 9755, Intel Xeon 6975P-C).", "r²SCAN+rVV10 relaxation in our DFT code, in which at least one calculation stopped for want of memory, 8 runs (145 atoms): 196 to 428 s each on 16 vCPUs (AMD EPYC 9755, Intel Xeon 6975P-C).", "r²SCAN+rVV10 relaxation in our DFT code, 11 runs (145 to 257 atoms): 22 to 64 s each on one H100.", "r²SCAN+rVV10 relaxation in our DFT code, 7 runs (145 atoms): 371 to 858 s each on 16 vCPUs (AMD EPYC 9755, Intel Xeon 6975P-C).", "HSE06 single point in our DFT code (144 atoms): 19 s on one H100.", "HSE06 relaxation in our DFT code, 11 runs (145 atoms): 24 to 78 s each on one H100.", "r²SCAN+rVV10 search for a lower electronic state in our DFT code, in which at least one calculation stopped for want of memory, 4 runs (145 atoms): 236 to 730 s each on 16 vCPUs (AMD EPYC 9755, Intel Xeon 6975P-C).", "r²SCAN+rVV10 search for a lower electronic state in our DFT code, 4 runs (145 atoms): 24 to 27 s each on one H100.", "HSE06 search for a lower electronic state in our DFT code, 5 runs (145 atoms): 87 to 109 s each on one H100.", "screened hybrid single point in our DFT code (144 atoms): 60 s on one H200.", "screened hybrid single point with a search for a lower electronic state in our DFT code, 3 runs (145 atoms): 104 to 262 s each on one H100.", "rev-vdW-DF2 single point in our DFT code (144 atoms): 96 s on 16 vCPUs (AMD EPYC).", "rev-vdW-DF2 relaxation with a search for a lower electronic state in our DFT code, 3 runs (145 atoms): 417 to 1,311 s each on 16 vCPUs (AMD EPYC 9755).", "r²SCAN+rVV10 spin–orbit single point in our DFT code (144 atoms): 19 s on one H200.", "r²SCAN+rVV10 spin–orbit single point with a search for a lower electronic state in our DFT code, 3 runs (145 atoms): 37 to 68 s each on one H100.", "r²SCAN+rVV10 single point in our DFT code, 2 runs (145 to 256 atoms): 21 to 29 s each on one H100.", "r²SCAN+rVV10 single point in our DFT code, in which at least one calculation stopped for want of memory (145 atoms): 296 s on 16 vCPUs (AMD EPYC 9755)."]}